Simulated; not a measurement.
{"formula": "Ta2FeCo3", "space_group": "R-3m", "property": "optical response and colour of a metal", "method": {"name": "r²SCAN", "program": "dft", "known_error": "In our tests on 21 metals, its reflectance near 633 nm missed the measured one by 4 percentage points in the median, but by 19 to 28 in copper, TiN and AuAl₂, and in an earlier test by 38 in VN."}, "notes": ["The spectrum is that of independent particles, without local fields or spin–orbit coupling. The free electrons' damping isn't calculated, but taken as 0.1 eV. The transitions between bands are smeared by 0.1 eV, and their lifetimes, which would smooth peaks and dips, are left out.", "A reflectance is a flat surface's at normal incidence, and the colour is that of its mirror reflection in daylight. They and ε are means over polarisations. The film is free-standing and has that mean ε, and the sunlight is AM1.5G. The sphere is far smaller than the wavelength, and a value for a range is a mean over photon energy.", "These are the figures of the magnetic order that is given, and can change much with that order. The plasma energy and colour can be far off if the moments are false.", "The lowest plasmon is taken as the first energy at which ε₁ rises through zero with an ε₂ under 2, or under 5 if that zero is sharp. The strongest peak of energy loss can lie far higher. Over 8 eV ε₁ often grazes zero, so the plasmon can be many eV wide, and another zero could have counted. Its energy hasn't been tested against measurement.", "The remaining notes are on the crystal's structure and ground state.", "r²SCAN puts the magnetic metals Cr, Fe and Co too low in energy beside many of their compounds, so one that has been made can seem unstable, most of all where that element is among its competing phases.", "r²SCAN can give a metal moments that are too large, or that the real one lacks, and can choose the wrong order."], "structure": {"cell": {"a": 4.849, "c": 11.543}, "sites": [["Ta", "6c", 0, 0, 0.3742], ["Fe", "3a", 0, 0, 0], ["Co", "9d", 0.5, 0, 0.5]], "relaxed_in": "r²SCAN", "starting_structure": "a calculated one from the Alexandria database"}, "values": {"unscreened_plasma_energy_of_free_electrons_eV": 3.19, "polarisation_of_plasmon_and_onset": "none, as they are those of the mean ε", "lowest_plasmon_eV": 20.33, "interband_onset_eV": null, "reflectance_percent": {"450 nm": 58, "550 nm": 58, "633 nm": 60, "650 nm": 60}, "permittivity_at_633_nm": {"ε1": -0.86, "ε2": 29}, "interband_ε2": {"0.5 eV": 109, "0.75 eV": 76, "1 eV": 47, "1.25 eV": 37, "1.5 eV": 34, "2 eV": 28, "3 eV": 18, "5 eV": 9.5}, "plasmonic_quality_−ε1/ε2_at_633_nm": 0.03, "colour_CIELAB": {"L*": 81, "a*": 0, "b*": 1, "C*": 1}, "sunlight_absorbed_by_an_opaque_piece_percent": 37, "daylight_through_a_10_nm_film_percent": 16, "width_of_hyperbolic_range_eV": 0.0, "absorption_of_a_small_sphere_in_water_um2_per_um3": {"400 to 700 nm": 11, "700 to 1350 nm": 3.9}, "mean_interband_ε2_from_800_to_2500_nm": 56}, "ground_state": {"method": "r²SCAN", "program": "dft", "energy_above_hull_meV_per_atom": 109, "magnetic_order": "ferromagnetic"}, "notes_on_the_results": {"notes": ["The free electrons' plasma energy is 3.19 eV (3.2 across c and 3.3 along c). The mean ε₁ first rises through zero at 1.37 eV, but with an ε₂ of 35 that is too damped to count as a plasmon. The lowest zero that is sharp, or has little loss, is the plasmon at 20.33 eV.", "The mean ε₂ of the transitions between bands is already over 1 at 0.3 eV, the lowest energy that is looked at, so no onset is given. A clear window, in which it stays under 1 just above the plasmon, is looked for only where the plasmon lies under 5 eV.", "At 633 nm, by axis, ε is 0.40 + 29i across c and −3.4 + 29i along c. Depending on the polarisation, it reflects 59% across c and 62% along c, a contrast of 3 points.", "The absorption of a small sphere of it in water has no strong, clear peak between 0.5 and 5 eV, but rises to 56 μm² per μm³ by 5 eV. The sphere's plasmon needs ε₁ near −3.5 and a small ε₂.", "From 1.62 eV to 2.07 eV, ε₁ is negative for one polarisation and positive for another, and that is the widest of several such stretches. But to count as hyperbolic it has to be larger in size than ε₂ in both, and no such range is 0.05 eV wide. Within that stretch it comes nearest at 1.70 eV, where ε is 1.5 + 30i across c and −2.1 + 37i along c."]}, "run_times": {"this_property": ["r²SCAN single point with independent-particle optics (6 atoms, 1,400 k-points, 108 bands, k·p interpolation between the k-points, spin-polarised): 4.0 min on 4 vCPUs (AMD EPYC)."]}}